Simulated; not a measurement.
{"formula": "SrPd2Ag2Al", "space_group": "Cmmm", "property": "orbital make-up of the electronic states", "method": {"name": "r²SCAN, with Löwdin's projections of the states", "program": "our DFT code", "known_error": "In our tests on 61 crystals, our DFT code and VASP agreed within 0.05 eV on a centre and 1 point on a share nine times in ten, but another choice of orbitals often changes a share by 10 to 60% of itself, and typically moves a centre by 0.1 eV, or by 0.3 for an early metal's d and 0.7 for a metal's p."}, "notes": ["Our DFT code projects the states on free atoms' orbitals, made orthogonal by Löwdin's method, and our own script averages over energy, so counts and shares are approximate.", "A shell's centre is the mean energy of the middle 80% of its filled states, over all its element's atoms, and its marks are the means around their 10% and 90% points. Its count includes its share of the bonds, so a formally empty shell has one too.", "Energies are from the Fermi level, and states are counted down to −12 eV, or −17 for Al 3p. A shell may have gaps between its marks, so its centre is a mean and needn't be a level. Weight in a distant band can pull a mark far out, and the centre too.", "Densities of states are of both spins, and are converged to about 5%, except beside narrow peaks and in dips. Those at the Fermi level are averaged over about 0.1 eV, so beside a steep edge they take in its tail.", "The rest of the states lies in shells that aren't named, such as most elements' outer s, or in no orbital, as between the atoms. Most metals' empty p shells aren't projected on, so their neighbours' counts and shares take in part of that weight.", "The empty d shell of Sr is projected on for the shares, and not for the counts.", "The d shell of Sr is wide enough to take in part of the neighbours' states, so its weight at the Fermi level can be too high."], "values": {"filled_shells": {"Pd 4d": {"electrons_per_atom": 9.5, "centre_eV": -2.79, "lower_mark_eV": -4.6, "upper_mark_eV": -1.7}, "Ag 4d": {"electrons_per_atom": 9.8, "centre_eV": -5.41, "lower_mark_eV": -6.1, "upper_mark_eV": -3.8}, "Al 3p": {"electrons_per_atom": 2.5, "centre_eV": -3.08, "lower_mark_eV": -6.0, "upper_mark_eV": -0.4}}, "states_at_the_fermi_level_per_eV_per_atom": 0.41, "mean_states_per_eV_per_atom_in_ranges_from_the_fermi_level": {"−1.5 to 0 eV": 0.34, "−0.3 to 0 eV": 0.34, "0 to 0.3 eV": 0.42, "0 to 1.5 eV": 0.42}, "shares_at_the_fermi_level_percent": {"Al 3p": 32, "Sr 4d": 17, "Pd 4d": 17, "Ag 4d": 5, "the rest": 29}, "states_at_the_fermi_level_per_eV_per_atom_of_its_element": {"Sr 4d": 0.42, "Pd 4d": 0.2, "Ag 4d": 0.065, "Al 3p": 0.77}}, "structure": {"cell": {"a": 5.744, "b": 9.009, "c": 4.509}, "sites": [["Sr", "2a", 0, 0, 0], ["Pd", "4f", 0.25, 0.25, 0.5], ["Ag", "4i", 0, 0.3413, 0], ["Al", "2c", 0.5, 0, 0.5]], "relaxed_in": "r²SCAN", "starting_structure": "a calculated one from the Open Quantum Materials Database"}, "ground_state": {"method": "r²SCAN", "program": "our DFT code", "energy_above_hull_meV_per_atom": 84, "magnetic_order": "none"}, "notes_on_the_results": {"notes": ["Within 1.5 eV of the Fermi level the density of states, per eV and atom and averaged over about 0.1 eV, is highest (0.56) at the lower end of that range. Within 1.5 eV of the Fermi level it is lowest (0.28) at −0.80 eV."]}, "run_times": {"this_property": ["Our DFT code, r²SCAN single point with density of states, 2 runs (6 atoms, 8×8×8 k-mesh, 2,940-point k-mesh for the density of states): 25 to 26 s each on 16 vCPUs (Intel Xeon).", "Of these, the runs added for the analysis of the shells (methods run: r²SCAN) used 6.9 vCPU-minutes.", "Of these, the runs added for the analysis of the Fermi level (methods run: r²SCAN) used 6.7 vCPU-minutes.", "A calculation may also rest on runs that weren't added for it."]}}